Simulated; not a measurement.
{"material": "amorphous Si₀.₇Al₀.₃O₁.₈₅ on GaAs", "family": "amorphous insulators on silicon, germanium and other cubic channels", "design": {"channel": "GaAs", "host": "Si", "guest": "Al", "share": 0.3, "nitrogen": 0}, "what": "one periodic stack of amorphous Si₀.₇Al₀.₃O₁.₈₅ and GaAs(001), with two interfaces", "formula": "Al16Ga48As40O110Si37", "method": "A stack is periodic, with two abrupt interfaces on GaAs(001), and has no native oxide, interlayer, hydrogen or fixed charge. Both of the channel's faces end in Ga. The insulator has just enough extra anions to take the electrons of the faces' cut bonds. The insulator was melted and quenched between the faces by the learned potential PET-MAD, with every mass set to 25 u, under restraints that keep the channel whole, its back bonds free of anions, the anions apart and the film unpolarised. Then r²SCAN relaxed it for up to about eight steps at one k-point, with the channel's inner planes held, and lined up the two sides by the potentials at their atoms. The insulator's edges are medians over 6 cells of the glass alone, which PET-MAD quenched and r²SCAN relaxed. They are from PBE0 with 1/ε∞ of exact exchange, in one snapshot of PET-MAD's zero-point and 300 K vibrations. The channel's edges are HSE06's at r²SCAN's lattice, with the valence edge raised as spin–orbit coupling raises r²SCAN's. The code is our DFT code, but for the channel's lattice and spin–orbit shift and the glass's ε∞, which are VASP's.", "check_against_measurements": {"summary": "This method failed its check, against internal photoemission from one group on 12 channels and photoemission from seven groups on silicon. Between channels, a change in the insulator's conduction edge over the channel's valence edge was 0.68 eV off (root mean square), where 0.5 was allowed and predicting no change gives 0.70. A change of insulator was 0.69 eV off for electrons, against 0.64, and 0.87 for holes, against 0.92. Without silica, both were about twice as far off as predicting no change. Against internal photoemission, the conduction edges of insulators other than silica lay 0.5 eV too low on silicon, on average, and 0.5 eV too high on germanium. Barriers for holes were 0.7 eV too high on average, and Al₂O₃'s and HfO₂'s on silicon 0.9 to 2.3 eV too high. Nine of the alloy channels weren't compared, SiGe among them. The channel's gap, which the barrier for electrons subtracts, is unchecked, as are the density, the permittivity and the bonds.", "properties": {}}, "caveats": ["The potential feels no long-range field, and it sets where the ions near the interface end up, and so the interface's dipole. Melting eight pairs again in r²SCAN moved their mean barriers by up to 0.7 eV, and the standard errors leave that out.", "A stack has a gap if r²SCAN gives it over 0.3 eV at its one k-point. The others are averaged in, and the mean is unsound if they are the majority.", "By our own rule, a cell is partly crystallised if its cations' strongest Bragg peak is over half a perfect crystal's. Glassy ones have 0.15 to 0.4 of it, and some lie between.", "The hybrid's gaps of these glasses can miss those of real films by about 2 eV either way. Silica's is 9.9 eV against a measured 8.9 (Afanas'ev and Stesmans, 2000)."], "this_stack": {"electron_barrier_ev": 4.521, "hole_barrier_ev": 3.179, "r2scan_gap_at_one_k_point_ev": 1.68}, "mean_of_all_stacks": {"electron_barrier_ev": 3.763, "hole_barrier_ev": 3.944, "percent_with_a_gap": 90.0}, "partly_crystallised": false, "strongest_bragg_peak_of_the_cations": 0.24, "mean_atom_of_the_channel_faces": {"bonds_to_insulator_anions": 1.812, "bonds_to_insulator_cations": 0.25, "bonds_along_the_face": 0.0, "share_with_under_four_bonds": 0.25}, "largest_force_left_ev_angstrom": 0.131, "quench_ps": 13.8, "structure_from_learned_potential": {"lattice_angstrom": [[11.336, 0.0, 0.0], [0.0, 11.336, 0.0], [0.0, 0.0, 34.352]], "sites_fractional": [["Ga", 0.9568, 0.9547, 0.4009], ["Ga", 0.237, 0.2819, 0.4146], ["Ga", 0.0004, 0.5177, 0.4104], ["Ga", 0.2296, 0.7269, 0.4104], ["Ga", 0.5317, 0.0336, 0.4063], ["Ga", 0.7354, 0.2431, 0.4135], ["Ga", 0.5466, 0.5276, 0.4215], ["Ga", 0.7581, 0.7624, 0.4009], ["As", 0.1152, 0.3835, 0.3688], ["As", 0.3624, 0.136, 0.3774], ["As", 0.1304, 0.8751, 0.3706], ["As", 0.3838, 0.6183, 0.3769], ["As", 0.6308, 0.387, 0.3734], ["As", 0.8743, 0.1299, 0.3726], ["As", 0.6208, 0.8846, 0.3656], ["As", 0.8741, 0.623, 0.3658], ["Ga", 0.9996, 0.2493, 0.3291], ["Ga", 0.2518, 0.0065, 0.3309], ["Ga", 0.0031, 0.7506, 0.3284], ["Ga", 0.2553, 0.5036, 0.3306], ["Ga", 0.4991, 0.2564, 0.3332], ["Ga", 0.753, 0.0069, 0.3279], ["Ga", 0.494, 0.7466, 0.3305], ["Ga", 0.7489, 0.4984, 0.328], ["As", 0.125, 0.125, 0.2888], ["As", 0.375, 0.375, 0.2888], ["As", 0.125, 0.625, 0.2888], ["As", 0.375, 0.875, 0.2888], ["As", 0.625, 0.125, 0.2888], ["As", 0.875, 0.375, 0.2888], ["As", 0.625, 0.625, 0.2888], ["As", 0.875, 0.875, 0.2888], ["Ga", 0.0, 0.0, 0.2475], ["Ga", 0.25, 0.25, 0.2475], ["Ga", 0.0, 0.5, 0.2475], ["Ga", 0.25, 0.75, 0.2475], ["Ga", 0.5, 0.0, 0.2475], ["Ga", 0.75, 0.25, 0.2475], ["Ga", 0.5, 0.5, 0.2475], ["Ga", 0.75, 0.75, 0.2475], ["As", 0.125, 0.375, 0.2063], ["As", 0.375, 0.125, 0.2063], ["As", 0.125, 0.875, 0.2063], ["As", 0.375, 0.625, 0.2063], ["As", 0.625, 0.375, 0.2063], ["As", 0.875, 0.125, 0.2063], ["As", 0.625, 0.875, 0.2063], ["As", 0.875, 0.625, 0.2063], ["Ga", 0.0, 0.25, 0.165], ["Ga", 0.25, 0.0, 0.165], ["Ga", 0.0, 0.75, 0.165], ["Ga", 0.25, 0.5, 0.165], ["Ga", 0.5, 0.25, 0.165], ["Ga", 0.75, 0.0, 0.165], ["Ga", 0.5, 0.75, 0.165], ["Ga", 0.75, 0.5, 0.165], ["As", 0.125, 0.125, 0.1238], ["As", 0.375, 0.375, 0.1238], ["As", 0.125, 0.625, 0.1238], ["As", 0.375, 0.875, 0.1238], ["As", 0.625, 0.125, 0.1238], ["As", 0.875, 0.375, 0.1238], ["As", 0.625, 0.625, 0.1238], ["As", 0.875, 0.875, 0.1238], ["Ga", 0.0071, 0.9991, 0.0816], ["Ga", 0.2518, 0.2456, 0.0845], ["Ga", 0.9995, 0.5044, 0.0832], ["Ga", 0.2563, 0.7458, 0.0805], ["Ga", 0.5051, 0.9908, 0.0797], ["Ga", 0.7591, 0.2409, 0.0856], ["Ga", 0.495, 0.5072, 0.0847], ["Ga", 0.7478, 0.7532, 0.0789], ["As", 0.1238, 0.3707, 0.0447], ["As", 0.3885, 0.1366, 0.0426], ["As", 0.1365, 0.8813, 0.0379], ["As", 0.3918, 0.6316, 0.0391], ["As", 0.6266, 0.3697, 0.0532], ["As", 0.8821, 0.1266, 0.0415], ["As", 0.6216, 0.8638, 0.0287], ["As", 0.8815, 0.6284, 0.0397], ["Ga", 0.9863, 0.2755, 0.0005], ["Ga", 0.2879, 0.0003, 0.0018], ["Ga", 0.9969, 0.7669, 0.9977], ["Ga", 0.2875, 0.464, 0.0135], ["Ga", 0.5219, 0.2649, 0.0037], ["Ga", 0.7332, 0.032, 0.9999], ["Ga", 0.5559, 0.6798, 0.9753], ["Ga", 0.7432, 0.4853, 0.0118], ["O", 0.8175, 0.8953, 0.5137], ["Si", 0.9356, 0.4409, 0.6064], ["O", 0.238, 0.756, 0.7344], ["O", 0.6353, 0.4956, 0.8791], ["Si", 0.1091, 0.0273, 0.8896], ["O", 0.4423, 0.1226, 0.8127], ["Al", 0.0793, 0.6219, 0.5528], ["O", 0.8166, 0.0688, 0.9481], ["O", 0.9921, 0.5163, 0.5707], ["O", 0.9602, 0.3054, 0.5915], ["O", 0.635, 0.6744, 0.4258], ["O", 0.7907, 0.0454, 0.7719], ["Si", 0.0229, 0.675, 0.8184], ["Si", 0.6131, 0.7698, 0.6635], ["O", 0.6496, 0.3138, 0.9256], ["O", 0.6056, 0.9144, 0.7764], ["O", 0.7526, 0.689, 0.8618], ["O", 0.7273, 0.6863, 0.4939], ["Si", 0.1345, 0.0276, 0.8056], ["Si", 0.9771, 0.0115, 0.5968], ["O", 0.0306, 0.5435, 0.8372], ["Si", 0.2846, 0.2225, 0.7046], ["Al", 0.878, 0.4415, 0.9393], ["Al", 0.8418, 0.7477, 0.5219], ["Si", 0.4234, 0.198, 0.6296], ["Al", 0.7424, 0.54, 0.5669], ["Si", 0.3778, 0.9949, 0.9127], ["Al", 0.4412, 0.6036, 0.6375], ["O", 0.0141, 0.0643, 0.7851], ["O", 0.7871, 0.6937, 0.5678], ["O", 0.3522, 0.3271, 0.7962], ["O", 0.616, 0.2676, 0.5053], ["Si", 0.53, 0.1357, 0.8496], ["Si", 0.1514, 0.4496, 0.7315], ["O", 0.5358, 0.2662, 0.609], ["O", 0.1446, 0.5906, 0.9012], ["Si", 0.3016, 0.4563, 0.8039], ["Si", 0.7379, 0.2044, 0.4971], ["O", 0.8791, 0.2983, 0.9146], ["O", 0.236, 0.7612, 0.4633], ["Si", 0.7043, 0.9802, 0.8026], ["O", 0.0787, 0.3736, 0.8889], ["O", 0.3147, 0.8689, 0.608], ["O", 0.7461, 0.7982, 0.6515], ["O", 0.5321, 0.8522, 0.6352], ["O", 0.2428, 0.3557, 0.7144], ["O", 0.0013, 0.7088, 0.5151], ["O", 0.0139, 0.4244, 0.7263], ["Si", 0.5005, 0.395, 0.5896], ["O", 0.2048, 0.3526, 0.4579], ["Al", 0.8274, 0.7913, 0.6099], ["O", 0.2136, 0.1454, 0.8101], ["Al", 0.3599, 0.8044, 0.493], ["O", 0.5826, 0.6363, 0.6523], ["Al", 0.0313, 0.119, 0.6788], ["O", 0.8717, 0.849, 0.4258], ["O", 0.9445, 0.6688, 0.7799], ["O", 0.4832, 0.6782, 0.854], ["O", 0.954, 0.4944, 0.4594], ["O", 0.8287, 0.8831, 0.8995], ["O", 0.3697, 0.782, 0.7971], ["O", 0.3356, 0.1612, 0.744], ["O", 0.6472, 0.0643, 0.8358], ["O", 0.5647, 0.2731, 0.8566], ["O", 0.4462, 0.0587, 0.6307], ["O", 0.6311, 0.5428, 0.9803], ["Si", 0.2274, 0.6922, 0.6931], ["O", 0.0134, 0.485, 0.957], ["O", 0.0034, 0.1007, 0.559], ["Si", 0.8965, 0.7438, 0.7428], ["Si", 0.2405, 0.797, 0.7794], ["O", 0.4344, 0.4576, 0.624], ["Si", 0.4588, 0.6752, 0.8084], ["O", 0.3813, 0.0101, 0.96], ["O", 0.147, 0.7743, 0.6644], ["O", 0.413, 0.3812, 0.9853], ["O", 0.031, 0.9643, 0.9234], ["O", 0.3137, 0.2196, 0.5995], ["Si", 0.7023, 0.6099, 0.8971], ["O", 0.546, 0.4797, 0.4701], ["O", 0.3447, 0.6553, 0.6724], ["O", 0.212, 0.2856, 0.5351], ["O", 0.4076, 0.9501, 0.4903], ["O", 0.4707, 0.0804, 0.8892], ["Si", 0.8336, 0.8055, 0.8597], ["O", 0.1062, 0.9666, 0.8474], ["O", 0.7996, 0.2954, 0.462], ["Si", 0.3058, 0.7527, 0.5803], ["O", 0.9754, 0.0951, 0.6343], ["Al", 0.8778, 0.4058, 0.4904], ["O", 0.6046, 0.1578, 0.4247], ["O", 0.9976, 0.324, 0.5143], ["O", 0.1077, 0.6966, 0.9678], ["O", 0.2446, 0.0382, 0.902], ["O", 0.484, 0.7207, 0.4818], ["O", 0.1038, 0.633, 0.4276], ["O", 0.1948, 0.4863, 0.7741], ["Si", 0.7158, 0.9649, 0.4926], ["O", 0.4228, 0.3623, 0.5503], ["O", 0.9666, 0.7635, 0.8505], ["O", 0.5963, 0.4745, 0.563], ["O", 0.8102, 0.5645, 0.9233], ["O", 0.2059, 0.9345, 0.7794], ["O", 0.6456, 0.8791, 0.4611], ["O", 0.647, 0.1688, 0.983], ["O", 0.6188, 0.7091, 0.9212], ["O", 0.797, 0.467, 0.6061], ["Si", 0.125, 0.4917, 0.8678], ["Si", 0.471, 0.0181, 0.5262], ["Si", 0.3337, 0.2484, 0.5537], ["O", 0.087, 0.9182, 0.6038], ["O", 0.9634, 0.7247, 0.6188], ["Si", 0.9195, 0.0172, 0.7535], ["O", 0.7734, 0.0835, 0.4733], ["O", 0.4036, 0.6613, 0.5912], ["O", 0.1746, 0.1505, 0.6874], ["Si", 0.1219, 0.5716, 0.9473], ["O", 0.1528, 0.7214, 0.8069], ["O", 0.8306, 0.3553, 0.9817], ["Si", 0.572, 0.371, 0.8913], ["O", 0.7868, 0.8856, 0.8248], ["O", 0.4785, 0.9392, 0.5652], ["Si", 0.6183, 0.7367, 0.4701], ["O", 0.8623, 0.931, 0.591], ["O", 0.4247, 0.6341, 0.9417], ["O", 0.1654, 0.7015, 0.5897], ["O", 0.44, 0.4027, 0.9048], ["O", 0.3999, 0.1393, 0.5323], ["Al", 0.7548, 0.2278, 0.9474], ["O", 0.949, 0.8783, 0.7443], ["O", 0.9922, 0.4679, 0.6475], ["O", 0.612, 0.0322, 0.5167], ["O", 0.0611, 0.2332, 0.9554], ["O", 0.8898, 0.8684, 0.9749], ["Si", 0.0873, 0.7872, 0.6224], ["O", 0.9268, 0.6692, 0.7046], ["Al", 0.4697, 0.7253, 0.9007], ["O", 0.8191, 0.2167, 0.5353], ["Si", 0.953, 0.2326, 0.5519], ["Al", 0.6063, 0.4196, 0.5118], ["O", 0.2487, 0.4653, 0.8473], ["O", 0.2865, 0.7733, 0.5351], ["O", 0.405, 0.8609, 0.9026], ["Al", 0.3924, 0.4796, 0.944], ["O", 0.154, 0.544, 0.512], ["O", 0.7663, 0.4665, 0.5195], ["Si", 0.8933, 0.9464, 0.9355], ["Si", 0.4445, 0.9314, 0.6112], ["Al", 0.1127, 0.6607, 0.479], ["O", 0.5737, 0.8032, 0.7082], ["O", 0.9343, 0.0909, 0.7144], ["Si", 0.6228, 0.7916, 0.7521], ["Si", 0.0209, 0.2629, 0.9113], ["O", 0.1507, 0.5693, 0.7015], ["O", 0.3902, 0.2353, 0.6733], ["O", 0.4048, 0.5481, 0.7967], ["O", 0.5684, 0.6886, 0.779], ["O", 0.0444, 0.1531, 0.8832], ["Si", 0.3363, 0.1878, 0.7903], ["Al", 0.1474, 0.3836, 0.5041], ["O", 0.2418, 0.4982, 0.9609], ["O", 0.7582, 0.7583, 0.7475], ["Al", 0.9883, 0.5374, 0.6917]]}, "structure_after_r2scan": {"lattice_angstrom": [[11.336, 0.0, 0.0], [0.0, 11.336, 0.0], [0.0, 0.0, 34.352]], "sites_fractional": [["Ga", 0.9552, 0.9506, 0.4024], ["Ga", 0.2314, 0.2712, 0.4129], ["Ga", 0.9914, 0.5063, 0.4105], ["Ga", 0.2203, 0.7144, 0.4113], ["Ga", 0.5231, 0.0298, 0.405], ["Ga", 0.7304, 0.2324, 0.4127], ["Ga", 0.5406, 0.5111, 0.4207], ["Ga", 0.7507, 0.7608, 0.4041], ["As", 0.1123, 0.3795, 0.3684], ["As", 0.3581, 0.1318, 0.3757], ["As", 0.1277, 0.8692, 0.3718], ["As", 0.3787, 0.6118, 0.3772], ["As", 0.6302, 0.3788, 0.3726], ["As", 0.8724, 0.1237, 0.3724], ["As", 0.6172, 0.8801, 0.3666], ["As", 0.8681, 0.6218, 0.3676], ["Ga", 0.9968, 0.2457, 0.329], ["Ga", 0.2475, 0.0007, 0.3306], ["Ga", 0.9988, 0.7465, 0.3294], ["Ga", 0.2524, 0.5009, 0.3306], ["Ga", 0.4977, 0.2532, 0.3325], ["Ga", 0.7497, 0.0022, 0.3283], ["Ga", 0.4906, 0.7425, 0.331], ["Ga", 0.7471, 0.4969, 0.3283], ["As", 0.125, 0.125, 0.2888], ["As", 0.375, 0.375, 0.2888], ["As", 0.125, 0.625, 0.2888], ["As", 0.375, 0.875, 0.2888], ["As", 0.625, 0.125, 0.2888], ["As", 0.875, 0.375, 0.2888], ["As", 0.625, 0.625, 0.2888], ["As", 0.875, 0.875, 0.2888], ["Ga", 0.0, 0.0, 0.2475], ["Ga", 0.25, 0.25, 0.2475], ["Ga", 0.0, 0.5, 0.2475], ["Ga", 0.25, 0.75, 0.2475], ["Ga", 0.5, 0.0, 0.2475], ["Ga", 0.75, 0.25, 0.2475], ["Ga", 0.5, 0.5, 0.2475], ["Ga", 0.75, 0.75, 0.2475], ["As", 0.125, 0.375, 0.2063], ["As", 0.375, 0.125, 0.2063], ["As", 0.125, 0.875, 0.2063], ["As", 0.375, 0.625, 0.2063], ["As", 0.625, 0.375, 0.2063], ["As", 0.875, 0.125, 0.2063], ["As", 0.625, 0.875, 0.2063], ["As", 0.875, 0.625, 0.2063], ["Ga", 0.0, 0.25, 0.165], ["Ga", 0.25, 0.0, 0.165], ["Ga", 0.0, 0.75, 0.165], ["Ga", 0.25, 0.5, 0.165], ["Ga", 0.5, 0.25, 0.165], ["Ga", 0.75, 0.0, 0.165], ["Ga", 0.5, 0.75, 0.165], ["Ga", 0.75, 0.5, 0.165], ["As", 0.125, 0.125, 0.1238], ["As", 0.375, 0.375, 0.1238], ["As", 0.125, 0.625, 0.1238], ["As", 0.375, 0.875, 0.1238], ["As", 0.625, 0.125, 0.1238], ["As", 0.875, 0.375, 0.1238], ["As", 0.625, 0.625, 0.1238], ["As", 0.875, 0.875, 0.1238], ["Ga", 0.0072, 0.9971, 0.0814], ["Ga", 0.2505, 0.245, 0.0841], ["Ga", 0.9988, 0.504, 0.0832], ["Ga", 0.2562, 0.748, 0.0791], ["Ga", 0.5094, 0.9898, 0.0806], ["Ga", 0.7608, 0.2378, 0.0855], ["Ga", 0.4976, 0.5052, 0.0839], ["Ga", 0.7453, 0.7554, 0.0791], ["As", 0.1184, 0.3667, 0.0445], ["As", 0.3851, 0.1304, 0.0435], ["As", 0.1319, 0.8764, 0.0363], ["As", 0.3916, 0.6252, 0.0358], ["As", 0.6233, 0.3626, 0.0534], ["As", 0.8813, 0.1221, 0.0408], ["As", 0.6133, 0.861, 0.0322], ["As", 0.8757, 0.6231, 0.0404], ["Ga", 0.9781, 0.2741, 0.9995], ["Ga", 0.2874, 0.9928, 0.0021], ["Ga", 0.993, 0.7528, 0.9974], ["Ga", 0.2818, 0.4563, 0.0121], ["Ga", 0.5171, 0.256, 0.0042], ["Ga", 0.7259, 0.0217, 0.0031], ["Ga", 0.533, 0.6323, 0.9712], ["Ga", 0.7462, 0.4726, 0.0121], ["O", 0.8086, 0.8695, 0.5145], ["Si", 0.9253, 0.4083, 0.6047], ["O", 0.2262, 0.7219, 0.7333], ["O", 0.6091, 0.4662, 0.8771], ["Si", 0.1001, 0.0037, 0.8889], ["O", 0.4026, 0.0906, 0.8146], ["Al", 0.0679, 0.5913, 0.5526], ["O", 0.7975, 0.042, 0.9482], ["O", 0.9786, 0.485, 0.5687], ["O", 0.951, 0.273, 0.5903], ["O", 0.6294, 0.656, 0.4248], ["O", 0.7609, 0.0119, 0.765], ["Si", 0.9982, 0.6548, 0.8161], ["Si", 0.6031, 0.7406, 0.6605], ["O", 0.6324, 0.2821, 0.9225], ["O", 0.5794, 0.8771, 0.7743], ["O", 0.7284, 0.666, 0.8587], ["O", 0.725, 0.6588, 0.4925], ["Si", 0.1084, 0.9983, 0.8026], ["Si", 0.9695, 0.9806, 0.5962], ["O", 0.0029, 0.5261, 0.837], ["Si", 0.2761, 0.1973, 0.7023], ["Al", 0.8668, 0.4177, 0.9371], ["Al", 0.8347, 0.7217, 0.522], ["Si", 0.4146, 0.1634, 0.628], ["Al", 0.7343, 0.5099, 0.5663], ["Si", 0.3681, 0.9663, 0.9138], ["Al", 0.4308, 0.5657, 0.6379], ["O", 0.9749, 0.0135, 0.7889], ["O", 0.7773, 0.6642, 0.5674], ["O", 0.3275, 0.2994, 0.798], ["O", 0.6085, 0.2415, 0.5048], ["Si", 0.5051, 0.1049, 0.8468], ["Si", 0.1321, 0.4147, 0.7298], ["O", 0.5268, 0.2283, 0.6061], ["O", 0.1219, 0.5718, 0.9011], ["Si", 0.2708, 0.4271, 0.804], ["Si", 0.7305, 0.1789, 0.4957], ["O", 0.8641, 0.2645, 0.9168], ["O", 0.2319, 0.7383, 0.4645], ["Si", 0.6784, 0.9506, 0.7977], ["O", 0.0415, 0.3619, 0.8903], ["O", 0.3093, 0.831, 0.6087], ["O", 0.7391, 0.765, 0.6517], ["O", 0.5329, 0.8213, 0.6288], ["O", 0.2322, 0.3298, 0.713], ["O", 0.9942, 0.6834, 0.5157], ["O", 0.9965, 0.3844, 0.7228], ["Si", 0.4938, 0.3608, 0.5885], ["O", 0.1977, 0.3273, 0.4582], ["Al", 0.8188, 0.7602, 0.6096], ["O", 0.1773, 0.1233, 0.8012], ["Al", 0.3566, 0.7779, 0.4936], ["O", 0.5705, 0.6063, 0.652], ["Al", 0.0226, 0.0924, 0.6782], ["O", 0.8702, 0.8447, 0.427], ["O", 0.9216, 0.6454, 0.7776], ["O", 0.4655, 0.6554, 0.8506], ["O", 0.9491, 0.4687, 0.4588], ["O", 0.8047, 0.8577, 0.8983], ["O", 0.3442, 0.7616, 0.7975], ["O", 0.3281, 0.1391, 0.7422], ["O", 0.6192, 0.0375, 0.8295], ["O", 0.5448, 0.241, 0.8534], ["O", 0.4338, 0.0236, 0.6326], ["O", 0.6345, 0.5175, 0.9784], ["Si", 0.2132, 0.6563, 0.6922], ["O", 0.9941, 0.4724, 0.9589], ["O", 0.9956, 0.0695, 0.5583], ["Si", 0.8694, 0.7106, 0.739], ["Si", 0.2178, 0.7708, 0.7771], ["O", 0.4354, 0.4197, 0.6251], ["Si", 0.4308, 0.6502, 0.8056], ["O", 0.3816, 0.9928, 0.9607], ["O", 0.1368, 0.7414, 0.6635], ["O", 0.4044, 0.3678, 0.985], ["O", 0.0089, 0.9453, 0.9199], ["O", 0.3049, 0.1812, 0.5976], ["Si", 0.684, 0.5792, 0.893], ["O", 0.544, 0.456, 0.4687], ["O", 0.3296, 0.6118, 0.6725], ["O", 0.1988, 0.2574, 0.5354], ["O", 0.3998, 0.9237, 0.4885], ["O", 0.4577, 0.0477, 0.8879], ["Si", 0.8092, 0.7838, 0.8573], ["O", 0.1047, 0.9452, 0.8466], ["O", 0.7933, 0.272, 0.4621], ["Si", 0.2981, 0.7163, 0.5805], ["O", 0.9676, 0.0624, 0.6341], ["Al", 0.8726, 0.3813, 0.4899], ["O", 0.599, 0.1499, 0.4244], ["O", 0.9889, 0.2952, 0.5135], ["O", 0.1062, 0.6739, 0.9704], ["O", 0.2313, 0.0043, 0.9062], ["O", 0.4816, 0.6943, 0.4834], ["O", 0.0952, 0.6195, 0.4285], ["O", 0.1629, 0.4477, 0.7741], ["Si", 0.709, 0.9392, 0.4923], ["O", 0.4082, 0.3352, 0.5508], ["O", 0.9435, 0.7458, 0.8479], ["O", 0.5885, 0.4419, 0.562], ["O", 0.7981, 0.5317, 0.9154], ["O", 0.1774, 0.9068, 0.7749], ["O", 0.643, 0.8516, 0.4605], ["O", 0.6416, 0.1576, 0.9854], ["O", 0.6008, 0.6743, 0.9193], ["O", 0.7866, 0.4346, 0.6055], ["Si", 0.096, 0.4743, 0.8675], ["Si", 0.4609, 0.9946, 0.524], ["Si", 0.3226, 0.2193, 0.5524], ["O", 0.0798, 0.887, 0.6029], ["O", 0.9549, 0.6931, 0.6177], ["Si", 0.8948, 0.9839, 0.7507], ["O", 0.7637, 0.0572, 0.4722], ["O", 0.3911, 0.6205, 0.5917], ["O", 0.1659, 0.1243, 0.6858], ["Si", 0.1067, 0.5516, 0.9474], ["O", 0.1297, 0.696, 0.8048], ["O", 0.8229, 0.3449, 0.9823], ["Si", 0.552, 0.3373, 0.8883], ["O", 0.7637, 0.8649, 0.8225], ["O", 0.4609, 0.919, 0.5636], ["Si", 0.6142, 0.7104, 0.4699], ["O", 0.8546, 0.8996, 0.5912], ["O", 0.4072, 0.5937, 0.9367], ["O", 0.1565, 0.6692, 0.5891], ["O", 0.4181, 0.3598, 0.9026], ["O", 0.3905, 0.1165, 0.5284], ["Al", 0.7385, 0.1991, 0.9451], ["O", 0.9174, 0.8467, 0.7376], ["O", 0.9846, 0.4364, 0.6453], ["O", 0.6032, 0.0037, 0.5162], ["O", 0.0532, 0.2197, 0.9558], ["O", 0.881, 0.843, 0.9729], ["Si", 0.0786, 0.7558, 0.6212], ["O", 0.9019, 0.6296, 0.7026], ["Al", 0.4537, 0.6949, 0.8979], ["O", 0.8109, 0.185, 0.5344], ["Si", 0.9451, 0.2014, 0.5503], ["Al", 0.6029, 0.394, 0.5103], ["O", 0.2182, 0.4373, 0.8477], ["O", 0.2839, 0.7414, 0.5354], ["O", 0.393, 0.8298, 0.9067], ["Al", 0.3683, 0.4426, 0.9398], ["O", 0.1454, 0.5177, 0.512], ["O", 0.7598, 0.4396, 0.5191], ["Si", 0.8738, 0.9212, 0.9336], ["Si", 0.4352, 0.9014, 0.6096], ["Al", 0.1096, 0.6395, 0.48], ["O", 0.5557, 0.7799, 0.7039], ["O", 0.9319, 0.0682, 0.7158], ["Si", 0.5967, 0.758, 0.7482], ["Si", 0.0082, 0.2394, 0.9116], ["O", 0.13, 0.5387, 0.7021], ["O", 0.3814, 0.2088, 0.671], ["O", 0.3679, 0.5253, 0.7969], ["O", 0.5319, 0.6553, 0.7727], ["O", 0.0485, 0.1366, 0.8831], ["Si", 0.3095, 0.162, 0.7881], ["Al", 0.1383, 0.3573, 0.504], ["O", 0.2234, 0.4703, 0.9594], ["O", 0.731, 0.7177, 0.7463], ["Al", 0.9704, 0.5017, 0.6897]]}, "definitions": "The barrier for holes is the channel's valence edge less the insulator's, and that for electrons is the insulator's conduction edge less the channel's. By our own rule, the glass's valence edge passes over one filled level for every 20 anions, which in oxides usually puts it 0.2 to 0.7 eV under the highest, and with nitrogen can put it further. Its conduction edge passes over up to as many empty levels that are spread over fewer than ten atoms.", "run_times": ["r²SCAN and HSE06 on the channel's crystal in our DFT code (8 atoms): 46 s on 16 vCPUs (Intel Xeon).", "melt, quench and vibrations of the glass with PET-MAD, 6 runs (114 atoms): 998 to 3,211 s each on 4 vCPUs (AMD EPYC, Intel Xeon).", "r²SCAN relaxation of the glass in our DFT code, 6 runs (114 atoms): 89 to 119 s each on 16 vCPUs (AMD EPYC).", "levels of the glass in our DFT code, once with HSE06 and twice with dielectric-dependent PBE0, 6 runs (114 atoms): 182 to 553 s each on 16 vCPUs (AMD EPYC).", "melt and quench of the insulator on the channel with PET-MAD, 10 runs (251 atoms): 594 to 1,567 s each on 16 vCPUs (AMD EPYC, Intel Xeon).", "r²SCAN relaxation of the stack in our DFT code, 10 runs (251 atoms): 137 to 491 s each on 16 vCPUs (AMD EPYC, Intel Xeon)."]}